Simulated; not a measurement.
{"formula": "Ti2NbZn", "space_group": "P4/mmm", "property": "plasma frequency and Fermi velocity", "method": {"name": "r²SCAN", "program": "The DFT code and BoltzTraP2 26.3.1", "known_error": "In our tests on 28 metals, its plasma frequencies missed the measured ones by 13% in the median and were mostly too high, most of all in the magnets Fe and FeSn, at 1.7 and 2.6 times the measured."}, "notes": ["BoltzTraP2 interpolated the bands from 918 irreducible k-points. The sums over the Fermi surface are at 300 K, without spin–orbit coupling. The plasma frequency is Drude's, unscreened. All electrons are taken to have one mean free path λ, which isn't calculated. Correlations that make electrons heavier are left out.", "These are the figures of the magnetic order that is given, and can change much with that order.", "The remaining notes are on the crystal's structure and ground state.", "r²SCAN can give a metal moments that are too large, or that the real one lacks, and can choose the wrong order."], "values": {"plasma_frequency_eV": 3.23, "rms_fermi_velocity_1e5_m_per_s": 3.04, "resistivity_times_mean_free_path_1e-16_ohm_m2": 15.6, "lowest_plasma_frequency_eV": 1.75, "highest_plasma_frequency_eV": 3.76, "resistivity_times_mean_free_path_along_best_axis_1e-16_ohm_m2": 11.6, "resistivity_times_mean_free_path_along_worst_axis_1e-16_ohm_m2": 50.2}, "structure": {"cell": {"a": 3.305, "c": 6.146}, "sites": [["Ti", "2g", 0, 0, 0.2509], ["Nb", "1c", 0.5, 0.5, 0], ["Zn", "1d", 0.5, 0.5, 0.5]], "relaxed_in": "r²SCAN", "starting_structure": "a calculated one from the Alexandria database"}, "ground_state": {"method": "r²SCAN", "program": "dft", "energy_above_hull_meV_per_atom": 25, "magnetic_order": "antiferromagnetic"}, "notes_on_the_results": {"notes": ["The plasma frequency is 3.76 eV in the ab plane and 1.75 along c, with a root mean square of 3.23. On their own k-mesh, these sums have 0.73 states per eV and atom at the Fermi level.", "The resistivity times λ is 11.6 × 10⁻¹⁶ Ω m² in the ab plane and 50.2 along c, with a harmonic mean of 15.6."]}, "run_times": {"this_property": ["r²SCAN single point with band energies, 7 runs (8 atoms, 800 k-points, spin-polarised): from 15 s (bands at 65 k-points) to 36 s (bands at 918 k-points) on 16 vCPUs (AMD EPYC), summing to 2.4 min.", "BoltzTraP2, band interpolation and Boltzmann transport, 4 runs (8 atoms): from 5 s (12 bands, 65 irreducible k-points) to 12 s (14 bands, 918 irreducible k-points) on 4 vCPUs (AMD EPYC), summing to 29 s.", "Together these used 40 vCPU-minutes."]}}